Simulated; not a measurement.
{"material": "amorphous SiO₂/largely crystalline HfO₂ with an oxide layer of 75% Tb and 25% Pr", "family": "dipole layers between amorphous silica and largely crystalline hafnia", "design": {"dopant": "Pr", "codopant": "Tb", "share": 75}, "added_cations_1e14_per_cm2": {"Pr": 1.81, "Tb": 5.44}, "method": "Learned potentials made this structure. NEP89 quenched the two films, and PET-MAD relaxed them, and then, with every mass set to 25 u, melted the middle of the stack at 5000 K, held it at 3200 K for 4.5 ps, cooled it to 1400 K in 9 ps and then to 100 K, and relaxed it. r²SCAN in our DFT code at 500 eV (PAW, Γ point, dipole correction) then relaxed it for up to 12 steps, towards 0.12 eV/Å. Atoms tagged 0 stayed where the potentials put them, and those tagged 2 moved as one body. The undoped stacks' and crystalline oxides' values were calculated beforehand in our DFT code, with the same PAW files. A threshold shift is the vacuum step of a blank, which is the same stack with a layer of HfO₂, less this stack's. The learned potential is poor for open 4f shells, so it melted La in place of Pr, and only the DFT relaxation tells the two apart. There Pr is trivalent, with its 4f electrons held in the core, so their levels are left out of the gap. The learned potential is poor for open 4f shells, so it melted Y in place of Tb, and only the DFT relaxation tells the two apart. There Tb is trivalent, with its 4f electrons held in the core, so their levels are left out of the gap.", "check_against_measurements": "This method missed its check: for six elements, differences between mean shifts were 0.32 V off, where 0.25 was allowed and predicting no change gives 0.44. That supports a large change's direction, and not its size. The other quantities are unchecked. No measured shift was compared for Pr. No measured shift was compared for Tb.", "limits": "There is no silicon channel, gate metal or fixed charge, and the layer was put at the interface by hand. The potentials have no explicit long-range electrostatics. PET-MAD's energies favour large dipoles more than r²SCAN's do, so it probably exaggerates differences between layers. The slab's free faces can set its gap. The melt's height is fixed by an assumed volume for each oxide, which the added thickness mostly repeats.", "note": "This is one small glass. Its step scatters from glass to glass by 0.6 to 1.2 V, depending on the layer, so only the mean of many is a prediction. A state's shares are as our DFT code divides it among the atoms, and another division would give other shares.", "caution": "Some of these results are doubtful; see the notes after them.", "zero_of_the_shifts": "The blank only adds HfO₂ to HfO₂, which should shift nothing, yet its vacuum step lies 0.26 ± 0.05 V from that of the stack with no layer, for an unknown cause. So the zero of these shifts is unsure by about that much, and those from the blank were mostly more negative than the measured ones.", "threshold_shift_of_all_cells_V": {"mean": -0.464, "standard_error": 0.074, "cells": 128, "mean_from_the_stack_with_no_layer": -0.199}, "r2SCAN": {"vacuum_step_hafnia_less_silica_eV": -1.497, "slab_gap_eV": 3.712, "highest_filled_state_shares": {"Si": 0.02, "O": 0.95, "Hf": 0.0, "Tb": 0.02, "Pr": 0.01}, "lowest_empty_state_shares": {"Si": 0.0, "O": 0.39, "Hf": 0.6, "Tb": 0.0, "Pr": 0.0}, "threshold_shift_V": 0.25, "largest_force_left_eV_per_angstrom": 0.092, "dopants": {"Pr": {"effective_coordination_number": 5.04, "oxygen_bond_angstrom": 2.398, "share_of_its_oxygens_on_Si": 0.69, "share_of_its_oxygens_on_Hf": 0.38}, "Tb": {"effective_coordination_number": 5.4, "oxygen_bond_angstrom": 2.294, "share_of_its_oxygens_on_Si": 0.5, "share_of_its_oxygens_on_Hf": 0.62}}, "Si_O_Si_bridges": 39, "oxygens_on_one_Si": 18, "O_O_bonds": 0}, "structure_from_the_learned_potentials": {"cell_angstrom": [10.5, 10.5, 29.0], "elements": "Si O O O O O O Si O Si O O Si O Si Si O O O O O O O Si O Si Si Si O Si O O Si O Si O O O Si Si O O O O O O Si Si O O O O O O Si Si O O O O O Si Si O O O O Si O Si O Si Hf O O Hf O O Hf Hf Hf O O Hf O O Hf O O O O O O Hf Hf O O Hf O O O O O O O O Hf O O Hf O O Hf Hf O O Hf O O O O O O Hf O Hf O O O Hf O O O Hf Hf Hf Hf O O O O O Hf Hf O O O Tb O O O O O Tb Pr Tb O Tb Pr Tb O Tb O O", "tags": "11101010101011101001100101010110001111101001011000011100110100110100000121111222111222112121221211121112111222122122121122212111121221212121222211111111111111111111", "positions_angstrom": [[7.352, 6.428, 14.04], [1.941, 0.178, 10.758], [9.501, 6.39, 11.588], [4.388, 4.452, 5.974], [3.29, 8.615, 11.34], [7.135, 4.186, 5.906], [6.202, 6.574, 12.915], [8.097, 5.47, 6.282], [8.249, 5.11, 13.592], [2.338, 1.19, 5.718], [6.655, 1.398, 9.652], [5.652, 2.505, 7.351], [5.716, 7.364, 9.625], [7.185, 6.642, 9.646], [9.525, 5.031, 12.538], [0.326, 8.301, 8.343], [8.679, 9.023, 11.677], [5.387, 7.601, 7.951], [7.51, 8.94, 6.884], [10.01, 0.889, 11.778], [4.804, 9.377, 13.252], [2.685, 3.723, 7.686], [7.8, 0.941, 7.475], [5.02, 5.7, 12.111], [9.202, 10.196, 5.329], [8.893, 10.436, 12.505], [0.176, 9.542, 5.66], [4.702, 9.388, 11.657], [9.549, 5.746, 5.581], [3.103, 1.313, 10.888], [9.551, 3.624, 11.72], [5.148, 8.707, 5.689], [6.307, 1.23, 8.123], [0.181, 9.492, 7.275], [1.898, 9.058, 10.693], [0.807, 7.861, 14.697], [9.668, 8.114, 9.453], [4.841, 6.339, 10.571], [7.347, 5.134, 9.029], [5.132, 10.328, 5.946], [0.44, 4.849, 13.345], [1.743, 5.409, 5.746], [5.978, 4.854, 8.187], [3.654, 5.901, 12.963], [0.517, 6.892, 7.553], [3.48, 1.885, 9.41], [9.731, 8.442, 14.674], [0.481, 6.482, 5.979], [0.49, 7.967, 5.193], [2.345, 2.781, 5.26], [3.814, 0.568, 5.4], [5.7, 8.775, 10.497], [1.705, 8.598, 9.158], [5.443, 4.148, 12.112], [2.765, 4.144, 6.116], [6.256, 7.944, 6.621], [7.645, 3.903, 9.993], [6.672, 6.561, 15.561], [8.501, 5.274, 7.857], [4.514, 0.551, 11.344], [6.557, 0.323, 5.283], [7.849, 10.387, 6.214], [8.612, 2.423, 15.662], [0.704, 8.396, 11.566], [1.267, 0.123, 5.088], [0.89, 2.536, 9.248], [5.297, 0.058, 7.571], [2.272, 2.344, 8.431], [1.971, 1.234, 7.301], [5.749, 4.013, 6.797], [7.004, 6.656, 6.002], [9.7, 7.922, 11.084], [9.95, 2.213, 23.476], [4.726, 0.262, 19.332], [1.872, 1.12, 14.259], [2.802, 4.203, 17.724], [0.022, 8.041, 18.574], [3.552, 3.962, 23.903], [2.11, 7.461, 22.381], [4.701, 5.71, 23.469], [5.539, 5.531, 19.828], [7.125, 2.103, 15.178], [1.524, 1.627, 17.95], [9.948, 5.712, 23.485], [5.95, 5.711, 21.884], [5.992, 0.46, 23.851], [0.702, 2.066, 19.742], [1.616, 3.925, 19.573], [8.801, 7.464, 23.912], [3.314, 7.654, 15.928], [8.804, 0.469, 23.911], [9.131, 5.755, 18.711], [8.802, 3.961, 23.907], [4.699, 9.208, 23.475], [1.057, 9.22, 19.819], [0.7, 9.206, 21.9], [6.777, 2.276, 18.121], [8.098, 4.128, 18.384], [10.074, 0.246, 19.581], [0.743, 3.964, 23.849], [6.822, 7.396, 20.214], [5.624, 8.098, 17.946], [7.026, 3.971, 20.199], [3.228, 9.209, 22.087], [1.844, 3.4, 16.113], [4.192, 0.583, 16.217], [3.195, 0.423, 17.959], [8.48, 2.214, 22.087], [0.744, 0.462, 23.85], [7.366, 7.463, 22.378], [9.545, 9.911, 13.975], [3.552, 7.46, 23.902], [9.951, 9.212, 23.487], [4.893, 6.622, 16.773], [8.479, 9.215, 22.1], [3.224, 5.711, 22.086], [8.449, 0.834, 18.605], [0.707, 2.211, 21.894], [4.048, 2.506, 18.121], [7.111, 0.605, 20.243], [0.698, 5.715, 21.898], [3.231, 2.21, 22.093], [5.993, 3.967, 23.85], [5.506, 2.24, 19.777], [3.553, 0.459, 23.906], [6.136, 9.233, 19.609], [4.498, 3.892, 20.23], [7.737, 9.48, 18.388], [4.242, 4.646, 16.214], [7.366, 0.464, 22.383], [2.47, 9.071, 18.372], [8.478, 5.714, 22.097], [5.992, 7.457, 23.846], [1.245, 8.073, 16.854], [7.363, 3.964, 22.378], [0.89, 1.562, 15.904], [4.699, 2.211, 23.482], [2.058, 0.534, 20.253], [5.953, 2.217, 21.899], [8.58, 3.819, 16.496], [0.742, 7.463, 23.859], [5.953, 9.207, 21.893], [2.114, 3.96, 22.377], [2.116, 0.46, 22.379], [6.542, 5.477, 18.03], [1.539, 5.996, 17.364], [1.58, 10.09, 16.321], [0.718, 2.465, 12.767], [2.687, 2.456, 11.891], [9.377, 2.715, 19.192], [8.533, 7.56, 14.052], [1.886, 7.478, 20.378], [3.99, 5.854, 18.504], [0.631, 5.967, 19.49], [2.206, 5.633, 14.524], [6.234, 2.277, 11.567], [9.914, 2.374, 14.667], [5.345, 2.53, 16.251], [9.271, 2.2, 9.831], [8.064, 7.422, 17.673], [9.251, 1.273, 16.746], [3.196, 9.817, 14.656], [9.576, 8.371, 16.303], [7.561, 0.83, 12.47]]}, "structure_after_r2SCAN": {"cell_angstrom": [10.5, 10.5, 29.0], "elements": "Si O O O O O O Si O Si O O Si O Si Si O O O O O O O Si O Si Si Si O Si O O Si O Si O O O Si Si O O O O O O Si Si O O O O O O Si Si O O O O O Si Si O O O O Si O Si O Si Hf O O Hf O O Hf Hf Hf O O Hf O O Hf O O O O O O Hf Hf O O Hf O O O O O O O O Hf O O Hf O O Hf Hf O O Hf O O O O O O Hf O Hf O O O Hf O O O Hf Hf Hf Hf O O O O O Hf Hf O O O Tb O O O O O Tb Pr Tb O Tb Pr Tb O Tb O O", "tags": "11101010101011101001100101010110001111101001011000011100110100110100000121111222111222112121221211121112111222122122121122212111121221212121222211111111111111111111", "positions_angstrom": [[7.548, 6.494, 13.71], [1.952, 0.334, 10.848], [9.544, 6.367, 11.301], [4.388, 4.452, 5.974], [3.2, 8.799, 11.493], [7.135, 4.186, 5.906], [6.402, 6.68, 12.598], [8.097, 5.47, 6.282], [8.374, 5.112, 13.323], [2.338, 1.19, 5.718], [6.701, 1.422, 9.635], [5.652, 2.505, 7.351], [5.673, 7.361, 9.594], [7.157, 6.666, 9.638], [9.627, 5.01, 12.244], [0.326, 8.301, 8.343], [8.511, 8.998, 11.471], [5.387, 7.601, 7.951], [7.51, 8.94, 6.884], [9.798, 0.852, 11.26], [4.999, 9.334, 13.176], [2.685, 3.723, 7.686], [7.8, 0.941, 7.475], [5.074, 5.807, 12.093], [9.202, 10.196, 5.329], [8.8, 10.445, 12.2], [0.176, 9.542, 5.66], [4.754, 9.429, 11.618], [9.549, 5.746, 5.581], [3.25, 1.379, 10.822], [9.553, 3.618, 11.415], [5.148, 8.707, 5.689], [6.307, 1.23, 8.123], [0.181, 9.492, 7.275], [1.832, 9.199, 10.723], [0.984, 8.018, 14.309], [9.595, 8.149, 9.336], [4.779, 6.354, 10.53], [7.326, 5.171, 9.024], [5.132, 10.328, 5.946], [0.582, 4.838, 12.942], [1.743, 5.409, 5.746], [5.978, 4.854, 8.187], [3.848, 6.144, 13.072], [0.517, 6.892, 7.553], [3.542, 1.806, 9.289], [9.899, 8.548, 14.273], [0.481, 6.482, 5.979], [0.49, 7.967, 5.193], [2.345, 2.781, 5.26], [3.814, 0.568, 5.4], [5.605, 8.798, 10.385], [1.679, 8.69, 9.193], [5.453, 4.248, 12.185], [2.765, 4.144, 6.116], [6.256, 7.944, 6.621], [7.544, 3.928, 9.987], [6.87, 6.708, 15.205], [8.501, 5.274, 7.857], [4.596, 0.583, 11.32], [6.557, 0.323, 5.283], [7.849, 10.387, 6.214], [8.623, 2.594, 15.165], [0.569, 8.534, 11.49], [1.267, 0.123, 5.088], [0.956, 2.535, 9.34], [5.297, 0.058, 7.571], [2.272, 2.344, 8.431], [1.971, 1.234, 7.301], [5.749, 4.013, 6.797], [7.004, 6.656, 6.002], [9.613, 7.944, 10.949], [9.791, 2.335, 22.997], [4.673, 0.327, 18.812], [1.82, 1.139, 13.808], [3.01, 4.346, 17.539], [-0.045, 8.113, 18.148], [3.393, 4.084, 23.424], [1.951, 7.583, 21.902], [4.542, 5.832, 22.99], [5.54, 5.71, 19.317], [7.114, 2.42, 14.65], [1.448, 1.705, 17.506], [9.789, 5.834, 23.006], [5.791, 5.833, 21.405], [5.833, 0.582, 23.371], [0.632, 2.169, 19.259], [1.597, 4.012, 19.238], [8.642, 7.586, 23.432], [3.298, 7.751, 15.591], [8.645, 0.591, 23.432], [9.037, 5.85, 18.311], [8.642, 4.083, 23.427], [4.54, 9.33, 22.996], [0.962, 9.336, 19.363], [0.541, 9.328, 21.42], [6.713, 2.39, 17.592], [8.034, 4.231, 17.9], [9.998, 0.358, 19.091], [0.584, 4.086, 23.37], [6.728, 7.515, 19.75], [5.672, 8.238, 17.423], [6.887, 4.072, 19.721], [3.069, 9.331, 21.608], [1.975, 3.469, 15.756], [4.132, 0.608, 15.686], [3.123, 0.494, 17.405], [8.32, 2.336, 21.608], [0.585, 0.585, 23.37], [7.206, 7.585, 21.899], [9.646, 10.0, 13.584], [3.393, 7.583, 23.423], [9.792, 9.334, 23.008], [4.956, 6.76, 16.268], [8.32, 9.337, 21.621], [3.065, 5.833, 21.607], [8.399, 0.966, 18.099], [0.548, 2.334, 21.415], [4.008, 2.464, 17.587], [7.021, 0.752, 19.743], [0.539, 5.838, 21.419], [3.072, 2.332, 21.614], [5.834, 4.09, 23.371], [5.438, 2.308, 19.213], [3.394, 0.581, 23.427], [6.093, 9.361, 19.086], [4.353, 4.045, 19.363], [7.734, 9.602, 17.935], [4.294, 4.761, 15.908], [7.207, 0.586, 21.904], [2.426, 9.151, 17.984], [8.318, 5.836, 21.618], [5.833, 7.579, 23.366], [1.3, 8.159, 16.495], [7.204, 4.086, 21.899], [0.919, 1.722, 15.436], [4.54, 2.333, 23.003], [1.955, 0.647, 19.813], [5.794, 2.339, 21.42], [8.686, 3.952, 16.068], [0.583, 7.585, 23.38], [5.794, 9.329, 21.414], [1.955, 4.082, 21.898], [1.956, 0.582, 21.9], [6.517, 5.612, 17.55], [1.552, 6.066, 16.963], [1.6, 10.212, 15.94], [0.783, 2.368, 12.195], [2.906, 2.624, 11.723], [9.298, 2.832, 18.739], [8.793, 7.552, 13.659], [1.781, 7.586, 19.923], [3.997, 6.156, 18.055], [0.547, 6.038, 19.041], [2.161, 5.578, 14.387], [6.389, 2.45, 11.56], [9.941, 2.494, 14.186], [5.214, 2.578, 15.652], [9.186, 2.286, 9.504], [8.101, 7.551, 17.186], [9.168, 1.398, 16.244], [3.067, 9.698, 14.173], [9.687, 8.483, 15.88], [7.496, 0.808, 12.429]]}, "notes_on_the_results": {"known_limit": "Where our DFT code holds a lanthanide's 4f shell in the core, it uses pslibrary's PAW files with an added f projector. That projector was set by agreement with VASP, so a repeat in VASP isn't wholly independent. "}, "run_times": ["melt and quench of 2 cells with the learned potential PET-MAD, 64 runs (164 atoms): 2,642 to 5,636 s each on 4 vCPUs (AMD EPYC, Intel Xeon).", "r²SCAN relaxation in our DFT code, 128 runs (164 atoms): 145 to 1,518 s each on 16 vCPUs (AMD EPYC, Intel Xeon).", "HSE06 single point in our DFT code, 4 runs (164 atoms): 459 to 726 s each on 16 vCPUs (AMD EPYC)."]}